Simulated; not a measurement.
{"formula": "Rb3ZnBr5", "space_group": "Pnma", "property": "infrared spectrum", "method": {"name": "r²SCAN+rVV10, from the harmonic vibrations at Γ and the Born charges, with the response to a field in r²SCAN", "program": "dft", "known_error": "In our tests of r²SCAN on 200 measured infrared and Raman lines of 41 crystals, half of the frequencies were within 1.6% and nine in ten within 7%, soft ones worst, but no intensity was compared with a measurement."}, "notes": ["By symmetry, the optical modes are 16Ag + 11B1g + 16B2g + 11B3g, seen in Raman spectra alone; 15B1u + 10B2u + 15B3u, seen in infrared spectra alone; and 11Au, seen in neither.", "Only a few kinds of bond are examined in naming a mode's motion, so it may also stretch others.", "The lines are at their harmonic, transverse frequencies. Stability away from Γ wasn't calculated. Intensities are areas, averaged over directions and for a mole of the formula as it's written. A relative one has the largest as 100, and is null where symmetry forbids the line. Brackets give the direction of the field that is absorbed. Only the main shares of the kinetic energy are given.", "The remaining notes are on the crystal's structure and ground state.", "The gap of a halide in r²SCAN+rVV10 is typically 25 to 35% too narrow, by our tests."], "caution": "Some of these results are doubtful; see the notes after them.", "structure": {"cell": {"a": 8.946, "b": 10.442, "c": 13.182}, "sites": [["Rb", "4c", 0.0844, 0.25, 0.0473], ["Rb", "8d", 0.0825, 0.0168, 0.3281], ["Zn", "4c", 0.1898, 0.25, 0.607], ["Br", "4c", 0.1339, 0.25, 0.7849], ["Br", "4c", 0.3299, 0.25, 0.2658], ["Br", "4c", 0.4614, 0.25, 0.9904], ["Br", "8d", 0.1874, 0.5547, 0.0632]], "relaxed_in": "r²SCAN+rVV10", "starting_structure": "a calculated one from the Materials Project"}, "values": {"infrared_active_lines": 40, "strongest_line_cm-1": 232, "its_intensity_km_per_mol": 96.1, "total_intensity_km_per_mol": 540, "highest_polar_longitudinal_frequency_cm-1": 245, "lines": [{"frequency_cm-1": 27, "symmetry": "B1g", "relative_intensity": null, "raman_active": true, "kinetic_energy": "Br 83%"}, {"frequency_cm-1": 29, "symmetry": "Au", "relative_intensity": null, "raman_active": false, "kinetic_energy": "Br 64%, Rb 25%", "motion": "shifts ZnBr₄ groups"}, {"frequency_cm-1": 30, "symmetry": "B3g", "relative_intensity": null, "raman_active": true, "kinetic_energy": "Br 73%, Rb 20%"}, {"frequency_cm-1": 30, "symmetry": "B2u (∥ b)", "relative_intensity": 2, "raman_active": false, "kinetic_energy": "Br 90%", "motion": "turns ZnBr₄ groups"}, {"frequency_cm-1": 31, "symmetry": "Ag", "relative_intensity": null, "raman_active": true, "kinetic_energy": "Rb 66%, Br 33%"}, {"frequency_cm-1": 31, "symmetry": "B2g", "relative_intensity": null, "raman_active": true, "kinetic_energy": "Br 77%"}, {"frequency_cm-1": 33, "symmetry": "B1u (∥ c)", "relative_intensity": 1, "raman_active": false, "kinetic_energy": "Br 66%, Rb 21%"}, {"frequency_cm-1": 36, "symmetry": "B1u (∥ c)", "relative_intensity": 2, "raman_active": false, "kinetic_energy": "Br 84%", "motion": "turns ZnBr₄ groups"}, {"frequency_cm-1": 36, "symmetry": "Au", "relative_intensity": null, "raman_active": false, "kinetic_energy": "Br 78%, Rb 21%", "motion": "turns ZnBr₄ groups"}, {"frequency_cm-1": 36, "symmetry": "B1g", "relative_intensity": null, "raman_active": true, "kinetic_energy": "Br 76%, Rb 20%", "motion": "turns ZnBr₄ groups"}, {"frequency_cm-1": 37, "symmetry": "B2g", "relative_intensity": null, "raman_active": true, "kinetic_energy": "Br 76%, Rb 20%"}, {"frequency_cm-1": 38, "symmetry": "Ag", "relative_intensity": null, "raman_active": true, "kinetic_energy": "Br 71%, Rb 18%", "motion": "shifts ZnBr₄ groups"}, {"frequency_cm-1": 38, "symmetry": "B3g", "relative_intensity": null, "raman_active": true, "kinetic_energy": "Br 79%, Rb 21%", "motion": "turns ZnBr₄ groups"}, {"frequency_cm-1": 41, "symmetry": "B3u (∥ a)", "relative_intensity": 8, "raman_active": false, "kinetic_energy": "Rb 51%, Br 45%"}, {"frequency_cm-1": 43, "symmetry": "Ag", "relative_intensity": null, "raman_active": true, "kinetic_energy": "Br 59%, Rb 25%, Zn 16%", "motion": "shifts ZnBr₄ groups"}, {"frequency_cm-1": 43, "symmetry": "B3u (∥ a)", "relative_intensity": 0, "raman_active": false, "kinetic_energy": "Rb 47%, Br 44%"}, {"frequency_cm-1": 43, "symmetry": "B2u (∥ b)", "relative_intensity": 1, "raman_active": false, "kinetic_energy": "Rb 53%, Br 46%"}, {"frequency_cm-1": 46, "symmetry": "Au", "relative_intensity": null, "raman_active": false, "kinetic_energy": "Br 59%, Rb 41%", "motion": "turns ZnBr₄ groups"}, {"frequency_cm-1": 46, "symmetry": "B1g", "relative_intensity": null, "raman_active": true, "kinetic_energy": "Rb 81%, Br 18%"}, {"frequency_cm-1": 46, "symmetry": "B2g", "relative_intensity": null, "raman_active": true, "kinetic_energy": "Br 56%, Rb 30%", "motion": "shifts ZnBr₄ groups"}, {"frequency_cm-1": 46, "symmetry": "Au", "relative_intensity": null, "raman_active": false, "kinetic_energy": "Rb 70%, Br 28%"}, {"frequency_cm-1": 47, "symmetry": "B3g", "relative_intensity": null, "raman_active": true, "kinetic_energy": "Rb 51%, Br 48%"}, {"frequency_cm-1": 48, "symmetry": "B1g", "relative_intensity": null, "raman_active": true, "kinetic_energy": "Rb 89%"}, {"frequency_cm-1": 48, "symmetry": "B3u (∥ a)", "relative_intensity": 1, "raman_active": false, "kinetic_energy": "Br 81%"}, {"frequency_cm-1": 50, "symmetry": "Ag", "relative_intensity": null, "raman_active": true, "kinetic_energy": "Br 55%, Rb 45%"}, {"frequency_cm-1": 50, "symmetry": "Au", "relative_intensity": null, "raman_active": false, "kinetic_energy": "Rb 56%, Br 43%"}, {"frequency_cm-1": 51, "symmetry": "B2u (∥ b)", "relative_intensity": 0, "raman_active": false, "kinetic_energy": "Rb 83%, Br 17%"}, {"frequency_cm-1": 52, "symmetry": "B1u (∥ c)", "relative_intensity": 0, "raman_active": false, "kinetic_energy": "Rb 72%, Br 28%"}, {"frequency_cm-1": 54, "symmetry": "B2g", "relative_intensity": null, "raman_active": true, "kinetic_energy": "Rb 58%, Br 39%"}, {"frequency_cm-1": 54, "symmetry": "Ag", "relative_intensity": null, "raman_active": true, "kinetic_energy": "Br 70%, Rb 29%"}, {"frequency_cm-1": 55, "symmetry": "B2g", "relative_intensity": null, "raman_active": true, "kinetic_energy": "Rb 66%, Br 33%"}, {"frequency_cm-1": 55, "symmetry": "B3u (∥ a)", "relative_intensity": 7, "raman_active": false, "kinetic_energy": "Br 67%, Rb 32%"}, {"frequency_cm-1": 55, "symmetry": "B2u (∥ b)", "relative_intensity": 4, "raman_active": false, "kinetic_energy": "Rb 76%, Br 24%"}, {"frequency_cm-1": 57, "symmetry": "B3g", "relative_intensity": null, "raman_active": true, "kinetic_energy": "Rb 72%, Br 26%"}, {"frequency_cm-1": 57, "symmetry": "Ag", "relative_intensity": null, "raman_active": true, "kinetic_energy": "Br 50%, Rb 49%"}, {"frequency_cm-1": 59, "symmetry": "B1g", "relative_intensity": null, "raman_active": true, "kinetic_energy": "Br 76%, Rb 24%", "motion": "turns ZnBr₄ groups"}, {"frequency_cm-1": 59, "symmetry": "B3g", "relative_intensity": null, "raman_active": true, "kinetic_energy": "Br 51%, Rb 44%"}, {"frequency_cm-1": 61, "symmetry": "B1u (∥ c)", "relative_intensity": 15, "raman_active": false, "kinetic_energy": "Rb 58%, Br 32%"}, {"frequency_cm-1": 61, "symmetry": "B2u (∥ b)", "relative_intensity": 0, "raman_active": false, "kinetic_energy": "Br 73%, Rb 19%"}, {"frequency_cm-1": 61, "symmetry": "B3u (∥ a)", "relative_intensity": 2, "raman_active": false, "kinetic_energy": "Br 58%, Rb 42%"}, {"frequency_cm-1": 62, "symmetry": "B1u (∥ c)", "relative_intensity": 19, "raman_active": false, "kinetic_energy": "Rb 61%, Br 38%"}, {"frequency_cm-1": 64, "symmetry": "B3g", "relative_intensity": null, "raman_active": true, "kinetic_energy": "Br 50%, Rb 43%"}, {"frequency_cm-1": 64, "symmetry": "B1g", "relative_intensity": null, "raman_active": true, "kinetic_energy": "Br 57%, Rb 28%"}, {"frequency_cm-1": 64, "symmetry": "B2g", "relative_intensity": null, "raman_active": true, "kinetic_energy": "Rb 70%, Br 21%"}, {"frequency_cm-1": 65, "symmetry": "Ag", "relative_intensity": null, "raman_active": true, "kinetic_energy": "Rb 66%, Br 28%"}, {"frequency_cm-1": 65, "symmetry": "Au", "relative_intensity": null, "raman_active": false, "kinetic_energy": "Br 61%, Rb 39%"}, {"frequency_cm-1": 68, "symmetry": "B2g", "relative_intensity": null, "raman_active": true, "kinetic_energy": "Rb 57%, Br 43%"}, {"frequency_cm-1": 69, "symmetry": "B1u (∥ c)", "relative_intensity": 0, "raman_active": false, "kinetic_energy": "Rb 52%, Br 47%"}, {"frequency_cm-1": 70, "symmetry": "B3g", "relative_intensity": null, "raman_active": true, "kinetic_energy": "Br 76%, Rb 22%", "motion": "bends ZnBr₄ groups"}, {"frequency_cm-1": 70, "symmetry": "B3u (∥ a)", "relative_intensity": 2, "raman_active": false, "kinetic_energy": "Br 60%, Rb 32%"}, {"frequency_cm-1": 71, "symmetry": "B2u (∥ b)", "relative_intensity": 7, "raman_active": false, "kinetic_energy": "Br 92%", "motion": "bends ZnBr₄ groups"}, {"frequency_cm-1": 72, "symmetry": "Ag", "relative_intensity": null, "raman_active": true, "kinetic_energy": "Br 61%, Rb 33%"}, {"frequency_cm-1": 73, "symmetry": "Au", "relative_intensity": null, "raman_active": false, "kinetic_energy": "Br 84%", "motion": "bends ZnBr₄ groups"}, {"frequency_cm-1": 73, "symmetry": "B1g", "relative_intensity": null, "raman_active": true, "kinetic_energy": "Br 74%, Rb 24%", "motion": "bends ZnBr₄ groups"}, {"frequency_cm-1": 74, "symmetry": "B3u (∥ a)", "relative_intensity": 18, "raman_active": false, "kinetic_energy": "Rb 60%, Br 35%"}, {"frequency_cm-1": 75, "symmetry": "B2g", "relative_intensity": null, "raman_active": true, "kinetic_energy": "Br 54%, Rb 39%"}, {"frequency_cm-1": 78, "symmetry": "B1u (∥ c)", "relative_intensity": 9, "raman_active": false, "kinetic_energy": "Br 79%", "motion": "bends ZnBr₄ groups"}, {"frequency_cm-1": 79, "symmetry": "B1u (∥ c)", "relative_intensity": 21, "raman_active": false, "kinetic_energy": "Rb 56%, Br 43%"}, {"frequency_cm-1": 81, "symmetry": "B3u (∥ a)", "relative_intensity": 0, "raman_active": false, "kinetic_energy": "Br 63%, Rb 37%"}, {"frequency_cm-1": 83, "symmetry": "Ag", "relative_intensity": null, "raman_active": true, "kinetic_energy": "Br 87%"}, {"frequency_cm-1": 84, "symmetry": "B3g", "relative_intensity": null, "raman_active": true, "kinetic_energy": "Br 62%, Rb 37%"}, {"frequency_cm-1": 84, "symmetry": "Au", "relative_intensity": null, "raman_active": false, "kinetic_energy": "Br 54%, Rb 44%"}, {"frequency_cm-1": 84, "symmetry": "B2g", "relative_intensity": null, "raman_active": true, "kinetic_energy": "Rb 49%, Br 48%"}, {"frequency_cm-1": 85, "symmetry": "B1g", "relative_intensity": null, "raman_active": true, "kinetic_energy": "Br 71%, Rb 29%"}, {"frequency_cm-1": 85, "symmetry": "B2u (∥ b)", "relative_intensity": 30, "raman_active": false, "kinetic_energy": "Br 75%, Rb 21%", "motion": "bends ZnBr₄ groups"}, {"frequency_cm-1": 87, "symmetry": "B3u (∥ a)", "relative_intensity": 21, "raman_active": false, "kinetic_energy": "Br 63%, Rb 23%"}, {"frequency_cm-1": 87, "symmetry": "B2g", "relative_intensity": null, "raman_active": true, "kinetic_energy": "Br 66%, Zn 19%", "motion": "bends ZnBr₄ groups"}, {"frequency_cm-1": 87, "symmetry": "Ag", "relative_intensity": null, "raman_active": true, "kinetic_energy": "Br 56%, Zn 25%, Rb 19%", "motion": "bends ZnBr₄ groups"}, {"frequency_cm-1": 88, "symmetry": "Au", "relative_intensity": null, "raman_active": false, "kinetic_energy": "Br 58%, Rb 40%"}, {"frequency_cm-1": 89, "symmetry": "B1u (∥ c)", "relative_intensity": 27, "raman_active": false, "kinetic_energy": "Br 65%, Rb 22%", "motion": "bends ZnBr₄ groups"}, {"frequency_cm-1": 89, "symmetry": "B3g", "relative_intensity": null, "raman_active": true, "kinetic_energy": "Br 59%, Rb 41%"}, {"frequency_cm-1": 91, "symmetry": "Ag", "relative_intensity": null, "raman_active": true, "kinetic_energy": "Br 57%, Rb 37%"}, {"frequency_cm-1": 92, "symmetry": "B1g", "relative_intensity": null, "raman_active": true, "kinetic_energy": "Rb 52%, Br 48%"}, {"frequency_cm-1": 93, "symmetry": "B1u (∥ c)", "relative_intensity": 0, "raman_active": false, "kinetic_energy": "Rb 48%, Br 43%"}, {"frequency_cm-1": 93, "symmetry": "B3u (∥ a)", "relative_intensity": 18, "raman_active": false, "kinetic_energy": "Rb 53%, Br 39%"}, {"frequency_cm-1": 93, "symmetry": "B2g", "relative_intensity": null, "raman_active": true, "kinetic_energy": "Br 73%, Zn 18%", "motion": "bends ZnBr₄ groups"}, {"frequency_cm-1": 94, "symmetry": "B2u (∥ b)", "relative_intensity": 53, "raman_active": false, "kinetic_energy": "Br 54%, Rb 46%"}, {"frequency_cm-1": 96, "symmetry": "Ag", "relative_intensity": null, "raman_active": true, "kinetic_energy": "Rb 68%, Br 29%"}, {"frequency_cm-1": 98, "symmetry": "B3u (∥ a)", "relative_intensity": 26, "raman_active": false, "kinetic_energy": "Br 47%, Rb 46%"}, {"frequency_cm-1": 99, "symmetry": "Ag", "relative_intensity": null, "raman_active": true, "kinetic_energy": "Br 54%, Rb 34%", "motion": "bends ZnBr₄ groups"}, {"frequency_cm-1": 99, "symmetry": "B1u (∥ c)", "relative_intensity": 0, "raman_active": false, "kinetic_energy": "Br 76%, Zn 15%", "motion": "bends ZnBr₄ groups"}, {"frequency_cm-1": 101, "symmetry": "B3u (∥ a)", "relative_intensity": 0, "raman_active": false, "kinetic_energy": "Br 54%, Rb 32%", "motion": "bends ZnBr₄ groups"}, {"frequency_cm-1": 102, "symmetry": "B2g", "relative_intensity": null, "raman_active": true, "kinetic_energy": "Br 62%, Rb 36%"}, {"frequency_cm-1": 104, "symmetry": "B1u (∥ c)", "relative_intensity": 0, "raman_active": false, "kinetic_energy": "Br 53%, Rb 43%"}, {"frequency_cm-1": 104, "symmetry": "B2g", "relative_intensity": null, "raman_active": true, "kinetic_energy": "Br 61%, Rb 35%"}, {"frequency_cm-1": 107, "symmetry": "Au", "relative_intensity": null, "raman_active": false, "kinetic_energy": "Rb 50%, Br 31%, Zn 18%"}, {"frequency_cm-1": 107, "symmetry": "B2u (∥ b)", "relative_intensity": 5, "raman_active": false, "kinetic_energy": "Rb 49%, Br 33%, Zn 18%"}, {"frequency_cm-1": 111, "symmetry": "B3g", "relative_intensity": null, "raman_active": true, "kinetic_energy": "Rb 48%, Br 36%, Zn 16%"}, {"frequency_cm-1": 113, "symmetry": "B1g", "relative_intensity": null, "raman_active": true, "kinetic_energy": "Br 44%, Rb 41%"}, {"frequency_cm-1": 185, "symmetry": "B3u (∥ a)", "relative_intensity": 0, "raman_active": false, "kinetic_energy": "Br 99%", "motion": "stretches Zn–Br symmetrically"}, {"frequency_cm-1": 185, "symmetry": "B1u (∥ c)", "relative_intensity": 0, "raman_active": false, "kinetic_energy": "Br 100%", "motion": "stretches Zn–Br symmetrically"}, {"frequency_cm-1": 187, "symmetry": "Ag", "relative_intensity": null, "raman_active": true, "kinetic_energy": "Br 99%", "motion": "stretches Zn–Br symmetrically"}, {"frequency_cm-1": 187, "symmetry": "B2g", "relative_intensity": null, "raman_active": true, "kinetic_energy": "Br 99%", "motion": "stretches Zn–Br symmetrically"}, {"frequency_cm-1": 209, "symmetry": "Ag", "relative_intensity": null, "raman_active": true, "kinetic_energy": "Zn 53%, Br 47%", "motion": "stretches Zn–Br antisymmetrically"}, {"frequency_cm-1": 209, "symmetry": "B2g", "relative_intensity": null, "raman_active": true, "kinetic_energy": "Zn 53%, Br 47%", "motion": "stretches Zn–Br antisymmetrically"}, {"frequency_cm-1": 213, "symmetry": "B1u (∥ c)", "relative_intensity": 0, "raman_active": false, "kinetic_energy": "Zn 53%, Br 47%", "motion": "stretches Zn–Br antisymmetrically"}, {"frequency_cm-1": 214, "symmetry": "B3u (∥ a)", "relative_intensity": 67, "raman_active": false, "kinetic_energy": "Zn 53%, Br 47%", "motion": "stretches Zn–Br antisymmetrically"}, {"frequency_cm-1": 220, "symmetry": "Ag", "relative_intensity": null, "raman_active": true, "kinetic_energy": "Zn 56%, Br 44%", "motion": "stretches Zn–Br antisymmetrically"}, {"frequency_cm-1": 221, "symmetry": "B1u (∥ c)", "relative_intensity": 87, "raman_active": false, "kinetic_energy": "Zn 56%, Br 44%", "motion": "stretches Zn–Br antisymmetrically"}, {"frequency_cm-1": 221, "symmetry": "B3u (∥ a)", "relative_intensity": 4, "raman_active": false, "kinetic_energy": "Zn 56%, Br 43%", "motion": "stretches Zn–Br antisymmetrically"}, {"frequency_cm-1": 230, "symmetry": "B2g", "relative_intensity": null, "raman_active": true, "kinetic_energy": "Zn 55%, Br 44%", "motion": "stretches Zn–Br antisymmetrically"}, {"frequency_cm-1": 232, "symmetry": "Au", "relative_intensity": null, "raman_active": false, "kinetic_energy": "Zn 59%, Br 40%", "motion": "stretches Zn–Br antisymmetrically"}, {"frequency_cm-1": 232, "symmetry": "B2u (∥ b)", "relative_intensity": 100, "raman_active": false, "kinetic_energy": "Zn 60%, Br 40%", "motion": "stretches Zn–Br antisymmetrically"}, {"frequency_cm-1": 238, "symmetry": "B3g", "relative_intensity": null, "raman_active": true, "kinetic_energy": "Zn 59%, Br 41%", "motion": "stretches Zn–Br antisymmetrically"}, {"frequency_cm-1": 239, "symmetry": "B1g", "relative_intensity": null, "raman_active": true, "kinetic_energy": "Zn 59%, Br 41%", "motion": "stretches Zn–Br antisymmetrically"}]}, "ground_state": {"method": "r²SCAN+rVV10", "program": "dft", "energy_above_hull_meV_per_atom": 0, "magnetic_order": "none"}, "notes_on_the_results": {"notes": ["The second strongest line, at 221 cm⁻¹, is 87% as strong as the strongest, so a small error could make them change places.", "The Born charges, as means over directions and each element's atoms, are 1.22 for Rb, 1.82 for Zn and −1.10 for Br. A line's dipole needn't follow from the mean Born charges, since their principal values run from −1.58 to −0.79 for Br."]}, "run_times": {"this_property": ["r²SCAN+rVV10 finite-difference Γ-point phonons with their ground state (36 atoms, 8 k-points): 2.2 min on 16 vCPUs (AMD EPYC).", "r²SCAN DFPT permittivity and Born charges with their ground state (36 atoms, 8 k-points, further k-points of its own for the field's response): 42 s on 16 vCPUs (AMD EPYC).", "Together these used 47 vCPU-minutes."]}}